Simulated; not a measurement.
{"formula": "Co2ZrAl", "space_group": "Fm-3m", "property": "plasma frequency and Fermi velocity", "method": {"name": "r²SCAN", "program": "The DFT code and BoltzTraP2 26.3.1", "known_error": "In our tests on 28 metals, its plasma frequencies missed the measured ones by 13% in the median and were mostly too high, most of all in the magnets Fe and FeSn, at 1.7 and 2.6 times the measured."}, "notes": ["BoltzTraP2 interpolated the bands from 432 irreducible k-points. The sums over the Fermi surface are at 300 K, without spin–orbit coupling, averaged over magnetic domains. The plasma frequency is Drude's, unscreened. All electrons are taken to have one mean free path λ, which isn't calculated. Correlations that make electrons heavier are left out.", "These are the figures of the magnetic order that is given, and can change much with that order.", "The remaining notes are on the crystal's structure and ground state.", "r²SCAN can give a metal moments that are too large, or that the real one lacks, and can choose the wrong order."], "caution": "The crystal's structure or ground state is in some doubt; see the notes after the results.", "structure": {"cell": {"a": 6.08}, "sites": [["Co", "8c", 0.25, 0.25, 0.25], ["Zr", "4a", 0, 0, 0], ["Al", "4b", 0.5, 0.5, 0.5]], "relaxed_in": "r²SCAN", "starting_structure": "a calculated one from the Materials Project"}, "values": {"plasma_frequency_eV": 3.96, "rms_fermi_velocity_1e5_m_per_s": 5.92, "resistivity_times_mean_free_path_1e-16_ohm_m2": 18.9}, "ground_state": {"method": "r²SCAN", "program": "dft", "energy_above_hull_meV_per_atom": 0, "magnetic_order": "antiferromagnetic"}, "notes_on_the_results": {"notes": ["The remaining notes are on the crystal's structure and ground state.", "In its magnetic order, a distortion strains the crystal by up to 2.1%, which is averaged out in the structure that is given."]}, "run_times": {"this_property": ["r²SCAN single point with band energies, 5 runs (8 atoms, 768 k-points, spin-polarised): from 13 s (bands at 180 k-points) to 57 s (bands at 75 k-points) on 16 vCPUs, summing to 2.8 min.", "BoltzTraP2, band interpolation and Boltzmann transport, 3 runs (8 atoms, 10 bands): from 5 s (75 irreducible k-points) to 7 s (432 irreducible k-points) on 4 vCPUs (Intel Xeon), summing to 17 s.", "Together these used 45 vCPU-minutes."]}}